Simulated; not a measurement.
{"formula": "ZnGa2O4", "space_group": "Fd-3m", "property": "the electronic and static permittivities, Born charges and optical vibrations at Γ", "method": {"name": "the dielectric response, starting from the crystal as relaxed in PBEsol", "program": "our DFT code", "run_in": "PBEsol", "as_run": ["Our DFT code calculated the response to a field and the vibrations at Γ by perturbation theory in PBEsol, for the relaxed crystal."], "by_quantity": ["birefringence: PBEsol, of the electrons alone, at long wavelengths; in size", "refractive index: PBEsol, of the electrons alone, at long wavelengths"], "in_general": "Perturbation theory gives the electronic permittivity and, except in most magnets, the Born charges. Where it can't take the ground state's functional, another stands in. Harmonic vibrations give the ions' part. Against measurements, r²SCAN's electronic permittivity was typically 5% off (HSE06's 2%), at worst 31% high or 66% low, and the top frequency 3%. Across 120 crystals, r²SCAN's static permittivity was typically 4% off below 20, and 21% above. Our DFT code gives the electrons' response and force constants. A repeat uses VASP. Our own scripts take slopes where runs give only forces or Berry phases, impose symmetry and sum rules, find the modes, and apply Gonze and Lee's formulas."}, "notes": ["Our DFT code calculated the response to a field and the vibrations at Γ by perturbation theory in PBEsol, for the relaxed crystal."], "structure": {"origin_choice": 2, "cell": {"a": 8.339}, "sites": [["Zn", "8a", 0.125, 0.125, 0.125], ["Ga", "16d", 0.5, 0.5, 0.5], ["O", "32e", 0.2613, 0.2613, 0.2613]], "relaxed_in": "PBEsol", "starting_structure": "a calculated one from the Materials Project"}, "values": {"electronic_permittivity": 4.25, "static_permittivity": 11.2, "refractive_index": 2.061, "birefringence": 0, "lowest_optical_vibration_at_Γ_in_cm⁻¹": 127, "highest_vibration_at_Γ_without_the_longitudinal_shift_in_cm⁻¹": 683, "highest_vibration_at_Γ_with_the_longitudinal_shift_in_cm⁻¹": 683}, "notes_on_the_results": {"notes": ["Electronic permittivity ε∞, with the ions held: 4.25. Well below the gap and above the vibrations, the mean gives a refractive index of 2.061.", "Born charges in e, as means over directions: Zn +2.25, Ga +3.08 (principal values +2.79, +2.79 and +3.65), O −2.10 (principal values −2.36, −1.97 and −1.97).", "Static permittivity, with the ions free and the cell held: 11.2. Of the 6.94 that the ions add to the mean, 4.88 comes from the vibration at 384 cm⁻¹ (kinetic energy 67% O and 32% Ga) and 1.31 from that at 322 cm⁻¹ (70% Ga and 20% Zn). The lowest vibration that adds 0.1 or more is at 168 cm⁻¹ (54% Zn and 38% Ga), and adds 0.30. The polar vibrations' mean frequency, weighted by what each adds and taken over inverse squares, is 346 cm⁻¹.", "Optical vibrations at Γ, without the longitudinal shift, in cm⁻¹: 127 (×3), 168* (×3), 178 (×3), 209 (×2), 322* (×3), 323 (×3), 356 (×2), 384* (×3), 392, 408 (×3), 451 (×3), 531 (×2), 542* (×3), 582 (×3), 672, 683. Those marked * are infrared-active. The lowest one's kinetic energy is 93% Ga, and the highest one's 100% O. With the field that a long polar wave brings, the polar vibrations reach 644 cm⁻¹ at most, so the highest frequency is still the 683 of one that isn't polar."]}, "run_times": {"this_calculation": ["Our DFT code, PBEsol DFPT Γ-point phonons, permittivity and Born charges with their ground state (14 atoms, 5×5×5 k-mesh, 6×6×6 k-mesh for the field's response in a reduced basis): 3.0 min on 16 vCPUs (Intel Xeon)."]}}